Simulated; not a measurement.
{"formula": "Mo6GeSi", "space_group": "Pm-3", "property": "electric field gradients and quadrupole couplings", "method": {"name": "r²SCAN", "program": "dft", "known_error": "In our tests on 74 crystals, 83 quadrupole couplings of various elements lay typically 10% from the measured ones, and within 25% four times in five, though small ones can be far off."}, "notes": ["The gradients are for atoms at rest. Vzz is the tensor's principal value of largest size. A coupling is the size of eQVzz/h, for the isotope's tabulated quadrupole moment Q (Stone, IAEA, INDC(NDS)-0833, 2021)."], "structure": {"cell": {"a": 4.909}, "sites": [["Mo", "6f", 0.2523, 0, 0.5], ["Ge", "1a", 0, 0, 0], ["Si", "1b", 0.5, 0.5, 0.5]], "relaxed_in": "r²SCAN", "starting_structure": "a calculated one from the Open Quantum Materials Database"}, "values": {"sites": {"Mo": {"Vzz_1e21_V_per_m2": 3.84, "asymmetry": 0.45, "Vzz_axis": "along ⟨100⟩ (towards a neighbouring Mo)", "isotope": "95Mo", "quadrupole_coupling_size_MHz": 2.04, "highest_NQR_line_MHz": 0.591}, "Ge": {"Vzz_1e21_V_per_m2": 0.0}, "Si": {"Vzz_1e21_V_per_m2": 0.0}}}, "ground_state": {"method": "r²SCAN", "program": "dft", "energy_above_hull_meV_per_atom": 2, "magnetic_order": "none"}, "notes_on_the_results": {"notes": ["By Löwdin's projections, Mo's d orbitals hold 5.37 electrons, and dxy + dx²−y² − (dxz + dyz)/2 − dz² is +0.01, with z along the axis of Vzz. These counts move charge from anions to cations, so they compare only between sites with like neighbours, and to about 0.03 electron. A positive imbalance makes Vzz more positive, but uneven p orbitals, which aren't counted, often outweigh it."]}, "run_times": {"this_property": ["r²SCAN single point with electric field gradients (8 atoms, 3,456 k-points): 7 s on 16 vCPUs (AMD EPYC).", "r²SCAN single point with electric field gradients (8 atoms, 1,458 k-points): 11 s on 4 vCPUs (AMD EPYC).", "r²SCAN single point (8 atoms, 686 k-points): 9 s on 4 vCPUs (AMD EPYC).", "Together these used 3.2 vCPU-minutes."]}}